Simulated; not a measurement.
{"property": "capture of carriers at a defect's level", "host": "monoclinic HfO₂", "formula": "HfO2", "space_group": "P2_1/c", "defect": "a vacancy of Hf", "symbol": "v_Hf", "level": "(+1/0)", "series": ["Capture at the levels of v_Hf in monoclinic HfO₂", "Capture at the (+1/0) level of v_Hf in monoclinic HfO₂, alone and with a neighbouring defect", "Capture at the (+1/0) level of defects on a site of Hf in monoclinic HfO₂", "Capture at the (+1/0) level of a vacancy on a cation's site, in several hosts"], "method": "Every value is calculated by DFT, and not measured, in our plane-wave PAW DFT code. Each is under its method's name: the screened hybrid HSE06; DD-r²SCAN, which is r²SCAN with a share of 1/ε∞ = 0.22 of unscreened exact exchange; the middle-range hybrid HISS; or plain r²SCAN, whose gap is too narrow. The cell has 144 sites, on r²SCAN's lattice, with one mean-value k-point and smooth cutoffs centred on 510 eV (HSE06 and HISS) and 540 eV (DD-r²SCAN and r²SCAN). Each charge's start came from a search of many sites, shapes and spins in r²SCAN and HSE06, on an earlier build. HSE06 relaxed those starts. To find two states that a downhill path joins, one charge's structure is then given the other charge and relaxed. Each method relaxed both states at those spins, and followed each along the line through the minima, with closed shells kept unpolarised. Lower electronic states were searched for at both minima's structures, and not at the other points. The points take a looser SCF tolerance than the default, which moved a test's energy by under 0.2 meV. Where the carrier leaves its orbital on the defect, the difference of the two curves is extended as a straight line. Levels have Kumagai and Oba's correction (Phys. Rev. B 89, 195205), and count from that method's own band edges. The ions beyond the cell are added, as a second vibration that a point charge displaces, to the relaxation energies, Huang–Rhys factors, light, barriers and cross-sections. Cross-sections follow Alkauskas, Yan and Van de Walle (Phys. Rev. B 90, 075202), on each method's anharmonic curves. All take HSE06's electron–phonon coupling with the bands within 26 meV of the edge, uncorrected for the cell's charge, and a point charge's Sommerfeld factor at HSE06's harmonic mean mass. That analysis is by our own code. There is no spin–orbit coupling, dispersion term, vibrational entropy or narrowing of the gap by vibrations.", "lab_check": {"result": "This kind missed most of the marks that were set before it was compared with measurements. Only its levels passed. The figures are HSE06's, mostly for Si, Ge and GaN, and no gate oxide or silicon nitride was checked.", "levels": "Passed in HSE06 and DD-r²SCAN, and missed in the other two. 55 of 57 were found, and missed by 0.13 eV on average (10% of the gap), and by up to 0.67. DD-r²SCAN's missed by 0.13, HISS's by 0.18 and r²SCAN's by 0.28. Differences within a host missed by 0.14 eV, which is 90% of their mean size, though those over 0.2 eV had the right sign in 93% of pairs. The only three in oxides (Ga₂O₃ and ZnO) were all about 0.4 eV too shallow (34 to 71% of their depth). HSE06's gaps of GaN and AlN are 8% too narrow, and the other hybrids' 5 to 16% too wide. Oxides' gaps may be further off.", "relaxation_energies": "Missed. 20 were too large by 0.17 eV on average (53% of the measured mean), as an offset and not a factor, and the other hybrids' were larger still. In GaN about 0.07 eV of that comes from how the measured ones are defined. Changes within a host were good to 28%, and those over 0.1 eV had the right sign in 96% of pairs. Ten phonon energies were 37% too low, largely as they leave out the ions beyond the cell.", "light": "Missed. All 16 energies were too low, by 0.45 eV on average (17%; DD-r²SCAN's missed by 12% and HISS's by 11%) and by up to 1.3 in ZnO, though changes over 0.2 eV within a host all had the right sign. Ten widths in GaN were within 11% on average, but their order was unreliable.", "cross_sections": "Missed badly. 30 of 44 got a value. The 16 that release under three times their relaxation energy were off by a median factor of 10, and by up to 10⁵. The other 14 were off by a median factor of about 6,000, and by up to 10¹⁰ or more, nearly all too low, as were all 7 at attractive centres.", "barriers": "Missed. The cross-sections' own had a value for only 11, which missed by 0.02 eV on average, or as much as their size. Of the 16 classical barriers on the curves, 8 were under 0.1 eV, and the rest were 0.12 to 2.3 eV. So a high barrier or a small cross-section here doesn't show that the real capture is slow."}, "known_error": "A random sample, of 69 levels of 25 defects, was repeated in HSE06 in a cell about twice as large, at one k-point. In gaps over 2 eV the levels moved by 0.3% of the gap on average, the relaxation energies by 1.5% of their mean and the barriers by 5% of theirs. In narrower gaps those were 1.3%, 7% and 27%, the last mostly in a few cases. Cross-sections typically moved under twofold, but at worst by over 10⁵ (in Ge). By the later, fuller set of those repeats, about one in nine distances between the minima, and one in seven Huang–Rhys factors, moved by 10% or more. Searching 26 crossings in all coordinates changed their barriers by about 20% of their mean, and lowered 5 by over 0.1 eV. In a small cell, VASP's HSE06 repeated 172 sums of the two relaxation energies to 0.3% of their mean in the wider gaps, and to 0.5% in the narrower. In one more it ended in another electronic state, and was 55% higher. A barrier that rests on an extended curve is rough. Searching 61 defects again, with three times the random moves, found a lower state at 7 of their 183 stable charges (4%).", "definitions": "Q is the mass-weighted distance along the straight line from the higher charge's minimum (x = 0) to the lower's (x = 1). A charge's relaxation energy is its energy at the other's structure above its own minimum. Its phonon energy is from the cell's curvature along Q about that minimum, and its Huang–Rhys factor counts the phonons in its relaxation. A barrier on the curves is the least classical energy at which the two states meet, with the carrier at its band's edge. Tunnelling or a crossing off the line can make a real activation energy far lower, and a repulsive centre's field adds to it. Marcus's is (released − λ)²/4λ, for the mean relaxation energy λ, where the two are within twofold. A capture is inverted if it releases more than the final charge's relaxation energy. Light's energies are vertical ones, between the level and that band's edge. They're given where they lie in the gap and both charges keep the carrier on the defect, and don't show that it glows. A width is at half height, for a Gaussian. It takes one vibration along the line for all those in the cell, and so is narrower than they would give wherever soft and stiff ones both take part. A cross-section is for direct capture by many phonons alone, into one final structure, and is the coefficient over √(3kT/m), with the density-of-states mass. It leaves out capture through excited or hydrogen-like states, other vibrations, Auger capture and light, so a real one can be far larger. The carrier is taken to be in its band, though many oxides trap holes by themselves. A host's atom between the sites, with an empty site beside it, has sometimes just swung aside by about 1 Å, with its bonds whole. A small v is a vacancy.", "notes_with_values_in_HSE06_unless_they_name_another_method": ["In this host HSE06 traps a hole with no defect, about 0.11 eV from its band's edge. So a defect binds one only by as much as its level is deeper than that.", "Some of these results are doubtful; see the notes after them."], "band_gap_eV": {"HSE06": 5.72, "DD-r²SCAN": 6.58, "HISS": 6.58, "r²SCAN": 4.59}, "level_above_valence_band_eV": {"HSE06": 0.77, "DD-r²SCAN": 1.23, "HISS": 1.26, "r²SCAN": 0.11}, "distance_between_the_minima_u½Å": {"HSE06": 3.16, "DD-r²SCAN": 3.17, "HISS": 3.22, "r²SCAN": 2.8}, "longest_move_of_an_atom_Å": {"HSE06": 0.2, "DD-r²SCAN": 0.2, "HISS": 0.21, "r²SCAN": 0.15}, "part_of_each_relaxation_energy_from_ions_beyond_the_cell_eV": 0.28, "states": [{"charge": 1, "net_spin_μB": 1, "structure_in_HSE06": "One O lies between the sites, with 2 O at 1.40 to 1.42 Å and 1 Hf at 2.68 Å. A 7-fold site of Hf is empty, 1.01 Å from the O. A 3-fold site of O is empty, 1.67 Å from the O. The two empty sites are 2.05 Å apart.", "relaxation_is_a_rough_one_from_an_extended_curve_in": "HSE06 and r²SCAN", "relaxation_energy_eV": {"HSE06": 1.11, "DD-r²SCAN": 1.17, "HISS": 1.37, "r²SCAN": 0.72}, "phonon_energy_meV": {"HSE06": 28, "DD-r²SCAN": 29, "HISS": 30, "r²SCAN": 23}, "Huang_Rhys_factor": {"HSE06": 33.0, "DD-r²SCAN": 34.0, "HISS": 40.0, "r²SCAN": 22.0}}, {"charge": 0, "net_spin_μB": 0, "structure_in_HSE06": "One O lies between the sites, with 2 O at 1.40 to 1.42 Å and 1 Hf at 2.68 Å. A 7-fold site of Hf is empty, 1.00 Å from the O. A 3-fold site of O is empty, 1.67 Å from the O. The two empty sites are 2.05 Å apart.", "relaxation_energy_eV": {"HSE06": 1.51, "DD-r²SCAN": 1.52, "HISS": 1.58, "r²SCAN": 1.2}, "phonon_energy_meV": {"HSE06": 33, "DD-r²SCAN": 33, "HISS": 34, "r²SCAN": 32}, "Huang_Rhys_factor": {"HSE06": 41.0, "DD-r²SCAN": 41.0, "HISS": 42.0, "r²SCAN": 32.0}}], "electron_capture": {"reaction": "v_Hf(+1) + e⁻ → v_Hf(0)", "centre": "attractive", "energy_released_eV": {"HSE06": 4.95, "DD-r²SCAN": 5.35, "HISS": 5.31, "r²SCAN": 4.48}, "Marcus's_barrier_eV": {"HSE06": "over 2.5", "DD-r²SCAN": "over 2.5", "HISS": 2.49, "r²SCAN": "over 2.5"}, "emitted_light_eV": {"HSE06": 3.44, "DD-r²SCAN": 3.82, "HISS": 3.73, "r²SCAN": 3.28}, "its_width_at_0_K_eV": {"HSE06": 0.61, "DD-r²SCAN": 0.6, "HISS": 0.6, "r²SCAN": 0.58}, "absorbed_light_that_frees_the_carrier_eV": {"DD-r²SCAN": 6.52}, "doubts_on_the_cross_section": "In HSE06 the capture releases over three times its relaxation energy, where one vibration gives far too little, and other routes usually take over. The coupling along the line is very weak, as it is where symmetry forbids it, so other vibrations, or a band just past the edge, may carry the capture. An attractive centre often captures much faster through its hydrogen-like states.", "direct_multiphonon_cross_section_at_300_K_cm²": {"HSE06": "under 1e-24", "DD-r²SCAN": "under 1e-24", "HISS": "under 1e-24", "r²SCAN": "under 1e-24"}, "in_HSE06": {"coupling_eV_per_u½Å": 0.0026, "coupling_taken_at": "v_Hf(+1)", "Sommerfeld_factor_at_300_K": 10.0}}, "hole_capture": {"reaction": "v_Hf(0) + h⁺ → v_Hf(+1)", "centre": "neutral", "energy_released_eV": {"HSE06": 0.77, "DD-r²SCAN": 1.23, "HISS": 1.26, "r²SCAN": 0.11}, "barrier_rests_on_an_extended_curve_in": "HSE06, DD-r²SCAN and r²SCAN", "barrier_on_the_curves_eV": {"HSE06": 0.03, "DD-r²SCAN": 0.0, "HISS": 0.0}, "Marcus's_barrier_eV": {"HSE06": 0.06, "DD-r²SCAN": 0.0, "HISS": 0.01, "r²SCAN": 0.19}, "emitted_light_eV": {"DD-r²SCAN": 0.06}, "absorbed_light_that_frees_the_carrier_eV": {"HSE06": 2.28, "DD-r²SCAN": 2.76, "HISS": 2.85, "r²SCAN": 1.31}, "direct_multiphonon_cross_section_at_300_K_cm²": {"HSE06": 2.4e-15, "DD-r²SCAN": 7.1e-15, "HISS": 6.7e-15, "r²SCAN": 2.8e-17}, "its_range_among_the_hybrids_in_decades": 0.5, "in_HSE06": {"coupling_eV_per_u½Å": 0.014, "coupling_taken_at": "v_Hf(+1)", "Sommerfeld_factor_at_300_K": 1.0, "coefficient_at_300_K_cm³_per_s": 1.6e-08, "cross_section_cm²": {"150 K": 2.9e-15, "450 K": 2.1e-15}, "its_activation_energy_near_300_K_eV": -0.01}}, "agreement_between_methods": {"the_level_lies": {"in the gap's lower half": "HSE06, DD-r²SCAN, HISS and r²SCAN"}, "the_lower_barrier_on_the_curves_is": {"the hole's": "HSE06, DD-r²SCAN, HISS and r²SCAN"}, "the_electron's_capture_is": {"inverted": "HSE06, DD-r²SCAN, HISS and r²SCAN"}, "the_hole's_capture_is": {"not inverted": "HSE06, HISS and r²SCAN", "inverted": "DD-r²SCAN"}, "range_of_λ_among_the_hybrids_as_percent_of_its_mean": 12}, "atoms_in_HSE06": {"orbital_that_takes_the_carrier": "By Löwdin's projections at x = 0.5 and one k-point, which can make like atoms differ, it has 54% on O5 (mostly p) and 25% on O12 (mostly p), and 7% on the half of the atoms that is furthest from the defect.", "bonds_and_near_distances_that_change_most_Å_from_+1_to_0": ["O5–O12 2.20 → 2.46", "Hf5–O5 2.220 → 2.058", "O12–Hf6 2.128 → 2.004", "Hf4–O13 2.188 → 2.277", "Hf5–O15 2.041 → 2.115", "Hf3–O14 2.126 → 2.196", "O5–Hf4 2.176 → 2.111", "O5–O6 3.966 → 4.026", "O5–O2 3.797 → 3.747", "O5–O7 2.755 → 2.787"], "columns": "atom | place at x = 0, in Å from the defect's middle | move to x = 1, in Å | moments at x = 0 and 1, in μB | Bader charges likewise", "nearest_atoms": ["O1 | 0.02 0.61 0.09 | -0.01 0.00 0.01 | 0.00 0.00 | -0.07 -0.06", "O2 | 0.35 1.70 -0.72 | 0.00 -0.01 0.00 | 0.00 0.00 | -0.70 -0.71", "O3 | 0.01 1.03 1.45 | 0.01 0.01 0.01 | 0.00 0.00 | -0.72 -0.72", "O4 | 2.84 -1.30 0.89 | 0.00 0.00 0.00 | 0.00 0.00 | -1.42 -1.42", "Hf1 | 2.11 -2.52 -0.73 | 0.01 -0.01 -0.01 | 0.00 0.00 | 2.74 2.74", "O5 | -1.73 -1.32 -1.69 | 0.12 -0.02 -0.02 | 0.64 0.00 | -0.93 -1.33", "O6 | -2.60 1.49 0.98 | 0.00 0.00 0.01 | 0.00 0.00 | -1.35 -1.35", "O7 | -2.07 1.40 -1.94 | -0.02 -0.01 0.01 | 0.01 0.00 | -1.35 -1.35", "O8 | -2.09 -1.44 1.09 | 0.00 0.01 -0.01 | 0.01 0.00 | -1.34 -1.34", "O9 | 1.19 -1.57 -2.34 | 0.05 -0.03 -0.03 | 0.01 0.00 | -1.36 -1.37", "O10 | 0.39 -1.61 2.63 | 0.00 0.00 0.00 | 0.00 0.00 | -1.37 -1.37", "O11 | 0.27 -3.33 -0.82 | 0.03 -0.02 0.01 | 0.01 0.00 | -1.36 -1.37", "Hf3 | -3.12 -2.36 -0.50 | 0.07 0.06 -0.10 | 0.00 0.00 | 2.77 2.77", "Hf4 | -2.64 -0.09 -3.24 | 0.01 -0.10 0.07 | 0.00 0.00 | 2.78 2.77", "Hf5 | -0.46 -2.77 -2.79 | -0.03 0.06 0.04 | 0.01 0.00 | 2.77 2.77", "O12 | -3.75 -1.68 -2.48 | -0.18 0.06 0.02 | 0.28 0.00 | -1.21 -1.35", "O13 | -1.55 1.34 -4.47 | 0.00 -0.01 0.01 | 0.00 0.00 | -1.40 -1.40", "O14 | -2.45 -3.91 0.80 | 0.01 0.02 -0.02 | 0.00 0.00 | -1.40 -1.40", "O15 | 0.77 -4.24 -3.49 | -0.01 -0.01 0.00 | 0.00 0.00 | -1.37 -1.38", "Hf6 | -5.54 -2.79 -2.78 | 0.00 0.02 0.01 | 0.02 0.00 | 2.78 2.77"]}, "curves_in_HSE06": {"columns": "x | Q in u½Å | the cell's energy in eV above its own minimum, of v_Hf(+1) | of v_Hf(0). Brackets mark a point that the curve leaves out, as one charge's electrons are changing their state there or before it, and a dash one that wasn't obtained.", "points": ["-1.59 | -5.04 | 2.601 | (7.657)", "-1.18 | -3.73 | 1.404 | 5.572", "-0.78 | -2.47 | 0.607 | 3.780", "-0.39 | -1.23 | 0.149 | 2.334", "0.00 | 0.00 | 0.000 | 1.224", "0.25 | 0.79 | 0.059 | 0.695", "0.50 | 1.58 | 0.226 | 0.312", "0.75 | 2.37 | 0.478 | 0.079", "1.00 | 3.16 | (0.705) | 0.000", "1.33 | 4.22 | (0.888) | 0.145", "1.68 | 5.30 | – | 0.608", "2.02 | 6.38 | – | 1.409", "2.37 | 7.49 | – | 2.611"]}, "host_crystal": {"primitive_cell_Å": ["5.1136 0.0000 -0.0068", "0.0000 5.1816 0.0000", "-0.8647 0.0000 5.2237"], "supercell_matrix": [[-1, 2, -1], [1, 2, 1], [2, -1, -1]], "nearest_image_Å": 12.4, "means_over_directions_in_r²SCAN": {"optical_permittivity": 4.55, "static_permittivity": 17.6, "mean_longitudinal_optical_phonon_meV": 83}, "masses_of_one_band_and_valley_in_HSE06": {"electron": {"density_of_states": 1.6, "harmonic_mean": 1.3}, "hole": {"density_of_states": 3.1, "harmonic_mean": 2.7}}}, "notes_on_the_results": {"notes_with_values_in_HSE06_unless_they_name_another_method": ["The search for starts, in HSE06 or r²SCAN, met a state a little under its own lowest v_Hf(+1), at this charge or another, in which the host had rearranged further or another defect had formed. That state wasn't taken as a start.", "In DD-r²SCAN the carrier changes its orbital on the defect between the minima. The curves keep to one orbital, so barriers beyond that change are less sure."]}, "run_times": ["HSE06 relaxation and search for lower electronic states in our DFT code, 3 runs (143 atoms): 31 to 35 s each on one H200.", "HSE06 in our DFT code: both charges' relaxations, the points of both curves, and the searches for lower electronic states (143 atoms): 247 s on one H200.", "HSE06 relaxation of the perfect supercell, and band edges in the primitive cell, in our DFT code (144 atoms): 19 s on one H200.", "HSE06 electron–phonon couplings with the band edges in our DFT code (143 atoms): 161 s on one H200.", "DD-r²SCAN in our DFT code: both charges' relaxations, the points of both curves, and the searches for lower electronic states (143 atoms): 290 s on one H200.", "DD-r²SCAN relaxation of the perfect supercell, and band edges in the primitive cell, in our DFT code (144 atoms): 17 s on one H200.", "HISS in our DFT code: both charges' relaxations, the points of both curves, and the searches for lower electronic states (143 atoms): 295 s on one H200.", "HISS relaxation of the perfect supercell, and band edges in the primitive cell, in our DFT code (144 atoms): 49 s on one H200.", "r²SCAN in our DFT code: both charges' relaxations, the points of both curves, and the searches for lower electronic states (143 atoms): 681 s on 32 vCPUs (AMD EPYC).", "r²SCAN relaxation of the perfect supercell, and band edges in the primitive cell, in our DFT code (144 atoms): 20 s on 32 vCPUs (AMD EPYC)."]}